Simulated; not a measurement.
{"formula": "Sc2Co3Zn", "space_group": "P6_3/mmc", "property": "optical response and colour of a metal", "method": {"name": "r²SCAN", "program": "dft", "known_error": "In our tests on 21 metals, its reflectance near 633 nm missed the measured one by 4 percentage points in the median, but by 19 to 28 in copper, TiN and AuAl₂, and in an earlier test by 38 in VN."}, "notes": ["The spectrum is that of independent particles, without local fields or spin–orbit coupling. The free electrons' damping isn't calculated, but taken as 0.1 eV. The transitions between bands are smeared by 0.1 eV, and their lifetimes, which would smooth peaks and dips, are left out.", "A reflectance is a flat surface's at normal incidence, and the colour is that of its mirror reflection in daylight. They and ε are means over polarisations. The film is free-standing and has that mean ε, and the sunlight is AM1.5G. The sphere is far smaller than the wavelength, and a value for a range is a mean over photon energy.", "These are the figures of the magnetic order that is given, and can change much with that order. The plasma energy and colour can be far off if the moments are false.", "The lowest plasmon is taken as the first energy at which ε₁ rises through zero with an ε₂ under 2, or under 5 if that zero is sharp. The strongest peak of energy loss can lie far higher. Over 8 eV ε₁ often grazes zero, so the plasmon can be many eV wide, and another zero could have counted. Its energy hasn't been tested against measurement.", "The remaining notes are on the crystal's structure and ground state.", "r²SCAN can give a metal moments that are too large, or that the real one lacks, and can choose the wrong order."], "values": {"unscreened_plasma_energy_of_free_electrons_eV": 3.23, "least_unscreened_plasma_energy_over_polarisations_eV": 2.88, "polarisation_of_plasmon_and_onset": "along c", "lowest_plasmon_eV": 13.86, "interband_onset_eV": null, "reflectance_percent": {"450 nm": 58, "550 nm": 57, "633 nm": 62, "650 nm": 61}, "permittivity_at_633_nm": {"ε1": -5.4, "ε2": 25}, "interband_ε2": {"0.5 eV": 61, "0.75 eV": 35, "1 eV": 40, "1.25 eV": 38, "1.5 eV": 29, "2 eV": 24, "3 eV": 12, "5 eV": 6.9}, "plasmonic_quality_−ε1/ε2_at_633_nm": 0.22, "colour_CIELAB": {"L*": 81, "a*": 3, "b*": 0, "C*": 3}, "sunlight_absorbed_by_an_opaque_piece_percent": 39, "daylight_through_a_10_nm_film_percent": 21, "width_of_hyperbolic_range_eV": 0.0, "absorption_of_a_small_sphere_in_water_um2_per_um3": {"400 to 700 nm": 15, "700 to 1350 nm": 4.4}, "mean_interband_ε2_from_800_to_2500_nm": 38}, "structure": {"cell": {"a": 4.903, "c": 8.301}, "sites": [["Sc", "4f", "1/3", "2/3", 0.0708], ["Co", "6h", 0.8289, 0.6578, 0.25], ["Zn", "2a", 0, 0, 0]], "relaxed_in": "r²SCAN", "starting_structure": "a calculated one from the Alexandria database"}, "ground_state": {"method": "r²SCAN", "program": "dft", "energy_above_hull_meV_per_atom": 0, "magnetic_order": "ferromagnetic"}, "notes_on_the_results": {"notes": ["The free electrons' plasma energy is 3.23 eV (2.9 across c and 3.8 along c). The plasmon is given for light polarised along c, where the crystal conducts best. With the transitions between bands, the lowest plasmon lies at 13.86 eV, where that polarisation's ε₁ rises through zero and ε₂, with the free electrons' part, is 0.94.", "For light polarised along c, the ε₂ of the transitions between bands is already over 1 at 0.3 eV, the lowest energy that is looked at, so no onset is given. A clear window, in which it stays under 1 just above the plasmon, is looked for only where the plasmon lies under 5 eV.", "The absorption of a small sphere of it in water has no strong, clear peak between 0.5 and 5 eV, but rises to 76 μm² per μm³ by 5 eV. The sphere's plasmon needs ε₁ near −3.5 and a small ε₂.", "From 0.70 eV to 1.23 eV, ε₁ is negative for one polarisation and positive for another. But to count as hyperbolic it has to be larger in size than ε₂ in both, and no such range is 0.05 eV wide. Within that stretch it comes nearest at 0.90 eV, where ε is 14 + 41i across c and −12 + 34i along c."]}, "run_times": {"this_property": ["r²SCAN single point with independent-particle optics (12 atoms, 600 k-points, 194 bands, k·p interpolation between the k-points, spin-polarised): 1.9 min on 16 vCPUs (AMD EPYC)."]}}